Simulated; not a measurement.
{"formula": "YScZn3", "space_group": "C2/m", "property": "Bader charges", "method": {"name": "r²SCAN, with Bader's analysis of the density", "program": "our DFT code", "known_error": "In our tests on over 100 crystals, our DFT code's and VASP's mean charges of an element differed by 0.01 e in the median, and by about 0.3 e at most, in perchlorates, where our DFT code's match a calculation with all the electrons."}, "notes": ["Sites are numbered by element in the order of the structure's list, and are given only where an element's atoms differ by 0.05 e or more.", "A Bader charge is not an oxidation state: in a salt it's usually smaller, and in an alloy it also counts how the atoms share the space.", "Our own script averages the atoms' charges, and gives any maximum of the density on a bond between two like atoms of a non-metal or metalloid to those atoms.", "Electrons between the atoms, as in an electride, count as an atom's unless the density has a maximum there."], "structure": {"cell": {"a": 17.163, "b": 4.304, "c": 5.435, "beta": 103.03}, "sites": [["Y", "4i", 0.0715, 0, 0.3038], ["Sc", "4i", 0.2764, 0, 0.3205], ["Zn", "4i", 0.1469, 0, 0.8569], ["Zn", "4i", 0.3241, 0, 0.8528], ["Zn", "4i", 0.4439, 0, 0.2418]], "relaxed_in": "r²SCAN", "starting_structure": "a calculated one from the Alexandria database"}, "values": {"mean_charges_e": {"Y": 1.54, "Sc": 1.41, "Zn": -0.98}, "charges_of_unlike_sites_e": {"Zn1": -0.99, "Zn2": -1.18, "Zn3": -0.78}, "mean_basin_volumes_Å3": {"Y": 17.8, "Sc": 12.5, "Zn": 22.5}}, "ground_state": {"method": "r²SCAN", "program": "our DFT code", "energy_above_hull_meV_per_atom": 89, "magnetic_order": "none"}, "run_times": {"this_property": ["Our DFT code, r²SCAN single point with Bader charges (10 atoms, 480 k-points): 13 s on 16 vCPUs (AMD EPYC)."]}}